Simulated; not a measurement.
{"title": "Diffusion of Ru through TaC, by Ta vacancies", "series": ["Guests in TaC, on the Ta site", "Ru in conducting carbides, on a metal's site"], "method": "Plane-wave PAW DFT in our DFT code, in a neutral periodic cell of the ideal crystal, of fixed size, at 0 K, with no zero-point energy or spin–orbit coupling. The learned potential PET-OMat-S 1.0 proposed starting structures, and gives none of the values. r²SCAN relaxed them with quicker settings: a 2×2×2 k-mesh, a smearing of 0.2 eV, coarser grids, larger cores for a host's late metals, and plane waves that fade out around 390 eV. r²SCAN's energies are single points at those structures, on a 5×5×5 mesh (interpolated from a coarser one) with that cutoff at 450 eV and a search for lower electronic and magnetic states, and are extrapolated from a smearing of 0.1 eV to none. PBEsol, RPBE and optB86b-vdW gave single points on the coarse mesh, with spin only where r²SCAN has moments and with those structures stretched to each one's own lattice, and take r²SCAN's correction for the mesh. HSE06 did likewise at r²SCAN's lattice, for r²SCAN's lowest form and highest saddle alone, though a hybrid on so coarse a mesh is unreliable in a conductor. Tantalum has 13 valence electrons.", "search": "The potential found 11 forms and tried 77 paths between them. r²SCAN then made 22 relaxations, screened the saddles that could matter by single points, and made 10 climbing-image elastic bands, from bent starts. No saddle's vibrations were calculated. The search allows one vacancy, within 5.7 Å of the guest, and at most one host atom on a wrong site, so it leaves out clusters of vacancies. This is diffusion through the perfect lattice, while in a real film grain boundaries are often much faster.", "definitions": "The migration barrier is the highest saddle of the lowest path found on which the guest can travel without end, over the defect's lowest form. The pair has to travel as a whole, so the vacancy must also get round the guest, or leave it and come back. A binding energy is positive where the two attract. The activation energies are the highest saddle over the lone guest on its site, with and without the cost of making the vacancy, and hold at low temperature while few guests are paired. But where a vacancy costs less than the binding energy, most guests on these sites are paired in equilibrium, so the one with equilibrium vacancies counts from the pair, and equals the migration barrier. Clusters aren't allowed for. A guest that prefers another sort of site has to pay that difference too. A removed host atom goes to a reservoir at either of two limits. Each is where the host meets that pure element (body-centred cubic Ta; diamond) or, if that comes first, where the other element's vacancies cost nothing. Each method has its own limits, which are named as in r²SCAN. These are outer bounds, which ignore antisites, the host's other compounds and any that the guest would form. A relaxation volume is by how much the defect would swell a free crystal, and directions are on the conventional cell's three axes.", "known_errors": "Against measurements, the main method's activation energies with equilibrium vacancies, taken at a pure element's chemical potential or midway between the two and not at these records' narrower limits, were 51% off on average (2.25 eV, and at worst 101% too high, for Mo in MoSi₂) for 10 cases in TiC, ZrC, NbC, NiAl, MoSi₂, TiSi₂, CoSi₂ and TiN, and 9 were too high. That misses our mark for the values. The other functionals erred alike. The cell's size and the search's limits explain a part. The rest, which wasn't tested, is probably that real samples are off stoichiometry, and diffuse by clusters of defects or along boundaries. So diffusion in a real film may be many decades faster. The barrier wasn't checked apart from the other terms. In tests, a final mesh 1.6 times as dense moved 9 barriers by 0.01 eV on average (0.4% of their size, and 0.03 eV at most), and 21 vacancies' formation energies by 0.03 eV on average (1.4% of their size, and 0.13 eV at most). Cells of twice the size moved 14 barriers by 0.09 eV on average (3.0% of their size, and 0.39 eV at most), and 12 vacancies' formation energies by 0.07 eV on average (2.3% of their size, and 0.29 eV at most). VASP in our DFT code's place moved 7 barriers by 0.01 eV on average (0.3% of their size, and 0.02 eV at most), and 4 vacancies' formation energies by 0.01 eV on average (0.3% of their size, and 0.02 eV at most). The search can miss a lower path or form. Of 53 routes that a test searched again, twice as hard and with other potentials, 4 ended with a saddle or a resting form over 0.1 eV lower, and 2 with one that much higher, by up to 23% of the barrier. Binding energies are less sure in proportion. The denser mesh moved 7 of them by 0.03 eV on average (9% of their size, and 0.06 eV at most), and the larger cells moved 10 by 0.04 eV (10%, and 0.14 eV at most).", "host": {"name": "TaC", "structure": "rock salt", "space_group": "Fm-3m (225)", "r²SCAN lattice constants, Å": [4.462, 4.462, 4.462], "r²SCAN bulk modulus, GPa": 336, "supercell": "128 sites, at least 12.62 Å from their images", "formation energy, eV per atom": {"r²SCAN": -0.74, "PBEsol": -0.68, "RPBE": -0.65, "optB86b-vdW": -0.7}, "r²SCAN mean Bader charges, e": {"Ta": 2.01, "C": -2.01}, "r²SCAN chemical potentials, in eV from the pure elements'": {"Ta-rich (where C vacancies cost nothing)": {"Ta": -0.85, "C": -0.63}, "C-rich": {"Ta": -1.48, "C": 0.0}}}, "values": {"migration barrier, eV": {"r²SCAN": 4.73, "PBEsol": 4.95, "RPBE": 4.54, "optB86b-vdW": 4.81, "HSE06": 5.06}, "vacancy's formation energy, eV": {"against pure Ta": {"r²SCAN": 3.47, "PBEsol": 4.18, "RPBE": 3.37, "optB86b-vdW": 3.87}, "Ta-rich (where C vacancies cost nothing)": {"r²SCAN": 2.63, "PBEsol": 3.24, "RPBE": 2.48, "optB86b-vdW": 3.07}, "C-rich": {"r²SCAN": 2.0, "PBEsol": 2.81, "RPBE": 2.07, "optB86b-vdW": 2.48}}, "activation energy with equilibrium vacancies, eV": {"Ta-rich (where C vacancies cost nothing)": {"r²SCAN": 7.11, "PBEsol": 7.96, "RPBE": 6.78, "optB86b-vdW": 7.65}, "C-rich": {"r²SCAN": 6.48, "PBEsol": 7.53, "RPBE": 6.37, "optB86b-vdW": 7.05}}, "binding energy of the lowest pair, eV": {"r²SCAN": 0.25, "PBEsol": 0.23, "RPBE": 0.24, "optB86b-vdW": 0.23}, "activation energy at a fixed concentration of vacancies, eV": {"r²SCAN": 4.48, "PBEsol": 4.72, "RPBE": 4.3, "optB86b-vdW": 4.58}, "r²SCAN binding energy of a pair 5.46 Å apart, partly with the quicker settings, eV": -0.04, "the path's highest hop that moves the guest": {"in which": "the guest moves 2.7 Å", "its top over the lowest pair, eV": {"r²SCAN": 3.22, "PBEsol": 3.27, "RPBE": 2.98, "optB86b-vdW": 3.2}}, "directions": "That barrier is for travel in all three dimensions.", "agreement": "r²SCAN, PBEsol, RPBE and optB86b-vdW put the migration barrier from 4.54 to 4.95 eV, a spread of 9% of r²SCAN's value."}, "rates": {"about": "Each is log₁₀ of a rate in s⁻¹, as ν exp(−E/kT) with that functional's energy. ν is 3.5 THz, the frequency in a sine-shaped well of the limiting hop's r²SCAN height, length and mass. That leaves out the entropy and the number of equivalent hops, which can add two or more decades, and an error of 0.1 eV is 0.75 decades at 400 °C.", "one pair's passages over the highest saddle": {"100 °C": {"r²SCAN": -51.4, "PBEsol": -54.3, "RPBE": -48.7, "optB86b-vdW": -52.4}, "400 °C": {"r²SCAN": -22.9, "PBEsol": -24.5, "RPBE": -21.4, "optB86b-vdW": -23.5}, "800 °C": {"r²SCAN": -9.7, "PBEsol": -10.7, "RPBE": -8.8, "optB86b-vdW": -10.0}}}, "the lowest form, in r²SCAN": {"form": "The guest is on a site of Ta, 0.08 Å from its centre. Empty site: Ta (4.5 Å from the guest).", "guest's nearest atoms' distances, Å": {"C": [2.21, 2.23, 2.23, 2.23, 2.26, 2.26]}, "guest's Bader charge, e": 0.69, "guest's Bader volume, Å³": 12.5, "guest's moment, μB": 0.0, "relaxation volume, Å³": -3.7, "atoms around the guest (x y z from it, Å)": "C -2.21 -0.02 -0.02; C 0.08 -0.02 2.22; C 0.08 2.23 -0.02; C 2.23 -0.02 -0.02; C 0.07 -2.26 -0.02; C 0.07 -0.02 -2.26; Ta -2.13 -0.01 2.16; Ta -2.13 2.16 -0.02; Ta -2.14 -2.22 -0.03; Ta -2.14 -0.03 -2.22; Ta 0.07 2.19 2.19; Ta 0.07 -2.25 2.19; Ta 0.07 2.19 -2.25; Ta 0.08 -2.23 -2.24; Ta 2.34 -0.03 2.15; Ta 2.34 2.15 -0.03; Ta 2.35 -2.20 -0.02; Ta 2.35 -0.02 -2.20"}, "the highest saddle, in r²SCAN": {"on a hop in which": "an atom of Ta moves 2.99 Å", "that atom's nearest atoms' distances, Å": {"C": [1.95, 2.03, 2.15, 2.15]}, "guest's nearest atoms' distances, Å": {"C": [2.0, 2.12, 2.12, 2.38, 2.38]}, "guest's Bader charge, e": 0.48, "guest's Bader volume, Å³": 12.7, "guest's moment, μB": 0.0, "relaxation volume, Å³": 4.8, "atoms around the guest (x y z from it, Å)": "C 0.22 0.22 -1.98; C -2.07 0.21 0.37; C 0.21 -2.07 0.37; C 0.30 2.33 0.41; C 2.33 0.30 0.41; Ta 1.21 1.22 2.00; Ta -2.05 0.22 -1.89; Ta 0.22 -2.05 -1.89; Ta -1.97 -1.97 0.34; C -0.03 -0.03 2.82; Ta 0.21 2.46 -1.86; Ta 2.46 0.21 -1.86; Ta 2.41 -2.01 0.45; Ta -2.01 2.41 0.45; Ta -2.07 0.24 2.60; Ta 0.24 -2.07 2.60; C -2.02 -2.02 -1.88"}, "path": {"about": "Energies here are r²SCAN's with the quicker settings, over form A, which is the lowest with the final ones. These hops can be repeated without end, and each round advances the guest by 1.58 Å along [1 0 -1] on average.", "forms": {"A": {"energy, eV": 0.0, "form": "The guest is on a site of Ta, 0.08 Å from its centre. Empty site: Ta (4.5 Å from the guest)."}, "B": {"energy, eV": 0.46, "form": "The guest is on a site of Ta, 0.23 Å from its centre. Empty site: Ta (2.9 Å from the guest)."}}, "hops": [{"from": "B", "to": "B", "in which": "an atom of Ta moves 2.99 Å", "top, eV": 4.59}, {"from": "B", "to": "B", "in which": "the guest moves 2.7 Å", "top, eV": 3.21}]}, "run_times": ["r²SCAN relaxation of the perfect supercell, in our DFT code (128 atoms): 65 s on 16 vCPUs (AMD EPYC).", "r²SCAN single points at the full cutoff, on the fine mesh with a search for lower electronic states, and on the coarse mesh, in our DFT code, 5 runs (127 to 128 atoms): 529 to 1,224 s each on 16 vCPUs (AMD EPYC).", "single points in PBEsol, RPBE, optB86b-vdW, in our DFT code, 4 runs (127 to 128 atoms): 109 to 733 s each on 8 vCPUs (AMD EPYC).", "relaxations of a reference crystal or molecule in each functional, in our DFT code, 8 runs (1 to 8 atoms): 5 to 21 s each on 8 vCPUs (AMD EPYC).", "a search for forms and paths with the learned potential PET-OMat-S 1.0, which only proposes structures (127 atoms): 1,712 s on 8 vCPUs (AMD EPYC).", "a stretch of the search for the lowest path, which is many r²SCAN relaxations and elastic bands, in our DFT code, 3 runs (127 atoms): 1,015 to 3,627 s each on 16 vCPUs (AMD EPYC).", "r²SCAN single points at the full cutoff, on the fine mesh with a search for lower electronic states, and on the coarse mesh, in our DFT code (127 atoms): 862 s on 32 vCPUs (AMD EPYC).", "single points in HSE06, in our DFT code (127 atoms): 49 s on one H200.", "a search for single sites' forms with the learned potential PET-OMat-S 1.0, which only proposes structures, 2 runs (127 to 128 atoms): 112 to 352 s each on 4 vCPUs (Intel Xeon).", "r²SCAN relaxations of one site, in our DFT code, 2 runs (127 to 128 atoms): 287 to 320 s each on 8 vCPUs (AMD EPYC)."]}